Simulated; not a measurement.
{"title": "F• breaking the Si–Si back bond of (*Ge)(*Si)SiF₂, on Si₀.₅Ge₀.₅(100)-(2×1), with one F on each dimer atom (after 1 F₂), at site 2", "sort": "a radical's attack on a back bond", "process": "chemical etching, by neutral molecules or atoms in a vacuum, with no ions, light or solvent", "equation": "(*Ge)(*Si)SiF₂ + F(g) → (*Ge)SiF₃ + *Si•", "notation": "A star marks an atom that is bound to the rest of the solid, a dot a dangling bond, and (g) one molecule or atom in the gas.", "surface": "Si₀.₅Ge₀.₅(100)-(2×1), with one F on each dimer atom. It was made from the H-ended face, with F in place of each H. The surface had already been through (*Ge)(*GeF)(*Si)SiF + F₂(g) → (*Ge)(*Si)SiF₂ + *GeF₂. Each earlier step gave the lowest such product that a search found, whatever its barrier.", "molecules": ["F, fluorine atom"], "series": [{"series": "A radical breaks one of a surface atom's bonds (the surface: Si₀.₅Ge₀.₅(100)-(2×1), with one F on each dimer atom; the site: 2; the bond: to *Si (a back bond); the atom's end groups: F₂; the atom's bonds to the solid: 2; the atom that the radical attacks: the reacting one; the earlier steps: 1 × F₂)", "what_changes": "the etchant", "here": "F"}, {"series": "A radical breaks one of a surface atom's bonds (the etchant: F; the surface: Si₀.₅Ge₀.₅(100)-(2×1), with one F on each dimer atom; the site: 2; the atom's end groups: F₂; the atom's bonds to the solid: 2; the atom that the radical attacks: the reacting one; the earlier steps: 1 × F₂; the kind of bond: one to the solid)", "what_changes": "the bond", "here": "to *Si (a back bond)"}, {"series": "A radical breaks one of a surface atom's bonds (the etchant: F; the atom's end groups: F₂; the atom's bonds to the solid: 2; the atom that the radical attacks: the reacting one; the earlier steps: 1 × F₂; the kind of bond: one to the solid)", "what_changes": "the surface and its site, and where an atom has unlike bonds the one that breaks", "here": "Si₀.₅Ge₀.₅(100)-(2×1), with one F on each dimer atom; site 2; (*Ge)(*Si)SiF₂; bond to *Si (a back bond)"}, {"series": "A radical breaks one of a surface atom's bonds (the etchant: F; the surface: Si₀.₅Ge₀.₅(100)-(2×1), with one F on each dimer atom; the site: 2; the atom's end groups at first: F; the atom that the radical attacks: the reacting one; the kind of bond: one to the solid; the earlier steps' gas: F₂)", "what_changes": "the number of earlier steps on that atom, and where an atom has unlike bonds the one that breaks", "here": "1, (*Ge)(*Si)SiF₂, bond to *Si (a back bond)"}, {"series": "A radical breaks one of a surface atom's bonds (the etchant: X; the surface: Si₀.₅Ge₀.₅(100)-(2×1), with one X on each dimer atom; the site: atom 49, (*Ge)(*Si)SiX₂; the bond: to *Si (a back bond); the atom's end groups: X₂; the atom's bonds to the solid: 2; the atom that the radical attacks: the reacting one; the earlier steps: 1 × X₂)", "what_changes": "the halogen X", "here": "F"}], "method": {"slab": "The slab was cut from the bulk crystal, with 7 atomic layers and an H-capped back. The lowest 2 layers and their H are held. For this record DFT relaxed all but the 32 held atoms of the slab's 82 (Ge₂₈Si₂₈H₁₆F₁₀), in a periodic cell of 11.07 by 11.07 Å at 90° (1.22 nm²) that is 25 Å high.", "dft": "Plane-wave PAW DFT, with a cutoff of 570 eV (around which the plane waves fade out), a 2×2 mesh of k-points shifted from Γ by 0.5 and 0.5 of a step, Gaussian smearing of 0.01 eV and a dipole correction. Each gas is one molecule in a box, at the same cutoff. Structures were converged on r²SCAN+rVV10's own forces, to 0.03 eV/Å unless a doubt says otherwise, by our optimiser, in which a learned potential only chooses the next point. Each energy is then a single point with a search for lower electronic states, magnetic ones included. The values in HSE06-D3(BJ), rev-vdW-DF2 and RPBE are such single points on r²SCAN+rVV10's structures, and not those methods' own minima or saddles. RPBE has no dispersion term, so can put a state that dispersion binds, as it does a large adsorbed molecule, far too high.", "search": "Paths were searched with the potential PET-MAD (PET-MAD-S 1.6, learned from r²SCAN without spin), with D3(BJ) added. From 1 choice of reacting atoms it relaxed 80 poses with the bonds half made, tried to climb from 2 of them to saddles, and drove the bonds from 10 other starts, and found 5 paths, repeats included. One of the lowest paths was then tried in DFT. A lower path, or another reaction altogether, may exist. Any barrier between the gas and the path's start wasn't searched for in DFT. Beside those counts, a second search from 22 new starts, with another learned potential, offered DFT no further path. Paths that begin after some other reaction were refused. That was so for 5 of the first search's tries, so another reaction may come first. The lowest product was also sought by a second search, from new starts.", "clusters": "A value “on a cluster” is the slab's in HSE06-D3(BJ), plus the named method's less HSE06-D3(BJ)'s on H12F3Ge2Si4, which is cut from each structure around the reacting atoms, with H on its 12 cut bonds. A gas is its own cluster. Those runs are the DFT code's, all-electron and scalar-relativistic, with the functionals in x2c-TZVPPall with added diffuse functions, and with no counterpoise correction. CCSD(T) is on restricted Hartree–Fock orbitals, with a frozen core and frozen natural orbitals, in x2c-TZVPPall, and MP2 adds the step to x2c-QZVPPall with diffuse functions, without extrapolating. Whatever the cluster leaves out, such as most of a molecule's binding by dispersion, stays the hybrid's. As a test of the cut, the change from r²SCAN+rVV10 to HSE06-D3(BJ) in the reaction energy differs by 0.01 eV between cluster and slab, or 0% of that value.", "zero_point_terms": "They are harmonic, from the vibrations of 9 atoms at and around the reacting bonds, with all the others held."}, "known_errors": ["For five abstractions of H from silanes and germane by H or Br atoms in the gas, whose measured activation energies are 0.03 to 0.22 eV, r²SCAN+rVV10 and HSE06-D3(BJ) gave no barrier, and CCSD(T) on r²SCAN+rVV10's paths was 67% too low, so all missed our mark. The highest step of one atom's removal didn't predict the measured activation energies of eight whole etches of Si and SiO₂, and missed our mark. Three of those, all by halogens or their atoms, had a stage for which no path to a stable product was found, and the other five were off by 0.8 eV on average (about 80%).", "In a random 44 steps with a whole barrier, a harder search from another seed moved that by a mean 0.04 eV (3%), and lowered no highest saddle by over 0.05 eV, but in two it found only a barrier 0.3 or 0.5 eV (5 or 48%) higher. Of eight with a partial or stray path, it lowered one by 1.05 eV (75% of those barriers' mean). Of 11 with no barrier, it gave a saddle in one. ", "Energies are electronic ones, extrapolated to no smearing, with no zero-point, thermal or entropy terms and no spin–orbit coupling. They hold for this slab and coverage, and the slab's size wasn't varied for this case.", "A surface that earlier steps prepared may not be in its lowest form. "], "doubts": ["Semilocal DFT spreads an unpaired electron too widely, which usually lowers a radical's barriers, and can remove them.", "The alloy is one random arrangement, with each layer half Ge and every dimer Si–Ge, whereas Ge gathers at a real face.", "Some of these results are doubtful; see the notes after them."], "reacting_bonds": {"mechanism_searched": "The radical binds to the reacting Si atom, and the bond parts. An attack on the bond's other atom is another step.", "site_and_mechanism": "directly", "bonds_to_form": ["Si49–F83"], "bonds_to_break": ["Si49–Si42"]}, "outcome": "No barrier was found along this path. DFT followed it downhill to the reacted state. It starts 0.23 eV below the reactants apart, with the gas's nearest atom 3.0 Å from one of the surface's.", "values": [{"quantity": "barrier from the path's start to its end", "definition": "No saddle was found, in r²SCAN+rVV10. The other methods didn't test that.", "eV": {"r²SCAN+rVV10": 0.0}}, {"quantity": "reaction energy", "definition": "The energy of the path's end less that of the reactants apart. It's negative where the step releases energy. The product is the minimum in which this path ends, and may not be the lowest.", "eV": {"r²SCAN+rVV10": -4.03, "CCSD(T) on a cluster": -3.93, "HSE06-D3(BJ)": -3.8, "rev-vdW-DF2": -4.09, "RPBE": -3.65, "ωB97M-V on a cluster": -3.92}, "agreement": "The slab's 3 methods with dispersion agree on the sign, and span 0.29 eV, or 7% of r²SCAN+rVV10's value. RPBE, without dispersion, has the same sign as r²SCAN+rVV10.", "zero_point_term_to_add_eV": {"r²SCAN+rVV10": 0.06}}], "notes": ["A separate search over sites and conformers found no product of this equation alone that lies more than 0.05 eV below this path's."], "states": {"about": "All of these are r²SCAN+rVV10's, unless a key names another method. An atom's number is its place in the cell, and a bonded neighbour is any atom within about 1.3 times the sum of the covalent radii, which at a saddle can be a mere contact. Energies count from the surface before the step, with any arriving gas far away. Bader's charges are left out where their basins were doubtful, and on a slab with covalent bonds between like atoms, where their signs can mislead. Löwdin's are on another scale, and are too positive by the electrons that their orbitals miss, as their mean shows. Atoms' moments are Hirshfeld's. A slab's gap and edges are those of the whole thin slab at its k-points, surface states and underside included, so they aren't the material's own. Those points omit Γ, so they can overstate even the slab's gap, and serve only to compare states. The dipole is the whole cell's, and is positive where its positive end is on top.", "in_order": [{"state": "the surface before the step", "is": "a minimum", "lengths_Å": {"Si49–Si42": 2.34}, "bonded_neighbours_Å": {"Si42": "Si49 2.34, Si37 2.36, Si34 2.36, Ge50 2.41", "Si49": "F73 1.59, F81 1.59, Si42 2.34, Ge41 2.38"}, "loewdin_charges_e": {"Si42": -0.07, "Si49": 1.29, "mean of all atoms": 0.04}, "gap_eV": {"r²SCAN+rVV10": 1.47, "HSE06-D3(BJ)": 1.89}, "band_edges_from_the_vacuum_eV": {"r²SCAN+rVV10": {"highest_filled": -7.02, "lowest_empty": -5.55}, "HSE06-D3(BJ)": {"highest_filled": -7.37, "lowest_empty": -5.48}}, "dipole_e_Å": -1.4}, {"state": "the arriving gas", "is": "an atom of F", "bonded_neighbours_Å": {"F83": "none"}, "loewdin_charges_e": {"F83": 0.0, "mean of all atoms": 0.0}, "moments_muB": {"molecule": 1.0, "F83": 1.0}}, {"state": "the path's start", "is": "no minimum, but the point from which DFT's free relaxation began, as the potential's search placed it", "energy_eV": -0.23, "lengths_Å": {"Si49–F83": 3.7, "Si49–Si42": 2.35}}, {"state": "the path's end", "is": "a minimum", "energy_eV": -4.03, "lengths_Å": {"Si49–F83": 1.57, "Si49–Si42": 3.43}, "bonded_neighbours_Å": {"Si42": "Si37 2.32, Si34 2.34, Ge50 2.39", "Si49": "F83 1.57, F81 1.57, F73 1.59, Ge41 2.38", "F83": "Si49 1.57"}, "loewdin_charges_e": {"Si42": 0.02, "Si49": 1.72, "F83": -0.44, "mean of all atoms": 0.04}, "moments_muB": {"cell": 1.0, "Si42": 0.5}, "gap_eV": {"r²SCAN+rVV10": 0.76, "HSE06-D3(BJ)": 1.09}, "dipole_e_Å": -1.4}]}, "structures": {"about": "Positions in Å of the reacting groups and the atoms that hold them, with the vacuum along +z. The minima and saddles are r²SCAN+rVV10's. The slab is periodic in its plane, so two bonded atoms may be printed a cell apart.", "the path's start": "Si34 5.55 8.34 12.58; Si37 8.25 5.52 12.42; Ge41 4.16 4.11 13.99; Si42 6.95 6.90 13.82; Si49 5.56 5.62 15.20; Ge50 8.80 7.80 15.09; F73 4.64 6.62 16.01; F81 6.48 4.79 16.19; F83 4.18 4.52 18.46", "the path's end": "Si34 5.54 8.32 12.58; Si37 8.28 5.53 12.37; Ge41 4.13 4.10 14.01; Si42 7.01 6.90 13.74; Si49 4.75 5.45 15.87; Ge50 8.78 7.76 15.10; F73 4.64 7.00 15.54; F81 6.17 5.19 16.47; F83 3.67 5.18 16.97"}, "notes_on_the_results": {"doubts": ["A lower electronic state turned up at the path's end, and was relaxed there. The path itself was followed in a higher one."]}, "run_times": ["r²SCAN+rVV10 relaxation, with the learned potential PET-MAD choosing the steps, 8 runs (80 to 83 atoms): 42 to 527 s each on 16 vCPUs (AMD EPYC).", "r²SCAN+rVV10 single point, with a search for lower electronic states, 12 runs (80 to 83 atoms): 64 to 1,645 s each on 16 vCPUs (AMD EPYC, Intel Xeon).", "search for the lowest product with the learned potential PET-MAD and D3(BJ), 2 runs (82 to 83 atoms): 317 to 338 s each on 16 vCPUs (AMD EPYC).", "r²SCAN+rVV10 relaxation of a molecule in the DFT code, with the learned potential PET-MAD choosing the steps, 2 runs (1 to 2 atoms): 16 to 19 s each on 8 vCPUs (AMD EPYC).", "r²SCAN+rVV10 single point of a molecule in the DFT code, with a search for lower electronic states, 2 runs (1 to 2 atoms): 18 to 22 s each on 8 vCPUs (AMD EPYC).", "relaxations with the learned potential PET-MAD and D3(BJ) (82 atoms): 138 s on 8 vCPUs (AMD EPYC).", "search for the step's paths with the learned potential PET-MAD and D3(BJ) (83 atoms): 320 s on 16 vCPUs (Intel Xeon).", "starts for a second search with the learned potential PET-MAD and D3(BJ) (83 atoms): 69 s on 8 vCPUs (Intel Xeon).", "searches for saddles and their ends with a learned potential, and not DFT (83 atoms): 59 s on one shared H100.", "r²SCAN+rVV10 search for saddles and their ends in the DFT code, with the learned potential PET-MAD choosing the steps, 2 runs (83 atoms): 3,132 to 4,363 s each on 16 vCPUs (Intel Xeon).", "first guesses at the step's saddles with the learned potential PET-MAD and D3(BJ) (83 atoms): 155 s on 16 vCPUs (AMD EPYC).", "relaxations with a learned potential, and not DFT (83 atoms): 24 s on one shared H100.", "checks of the proposed structures with the learned potential PET-MAD and D3(BJ) (83 atoms): 14 s on 8 vCPUs (AMD EPYC).", "rev-vdW-DF2 single point of a molecule in the DFT code, with a search for lower electronic states (1 atoms): 17 s on 8 vCPUs (AMD EPYC).", "RPBE single point of a molecule in the DFT code, with a search for lower electronic states (1 atoms): 8 s on 8 vCPUs (AMD EPYC).", "HSE06-D3(BJ) single point of a molecule in the DFT code, with a search for lower electronic states (1 atoms): 10 s on 8 vCPUs (AMD EPYC).", "rev-vdW-DF2 single point, with a search for lower electronic states, 2 runs (82 to 83 atoms): 79 to 1,151 s each on 16 vCPUs (Intel Xeon).", "RPBE single point, with a search for lower electronic states, 2 runs (82 to 83 atoms): 68 to 113 s each on 16 vCPUs (AMD EPYC).", "HSE06-D3(BJ) single point, with a search for lower electronic states (82 atoms): 19 s on one H200.", "HSE06-D3(BJ) single point, with a search for lower electronic states (83 atoms): 21 s on one H100.", "r²SCAN+rVV10 force constants by finite differences in the DFT code, 2 runs (82 to 83 atoms): 956 to 1,750 s each on 16 vCPUs (Intel Xeon, Intel Xeon 6975P-C).", "r²SCAN+rVV10 force constants by finite differences in the DFT code (1 atoms): 24 s on 8 vCPUs (AMD EPYC).", "single points of a molecule or a capped cluster in HSE06-D3(BJ), ωB97M-V, r²SCAN+rVV10, in a triple-zeta basis, in the DFT code, 3 runs (1 to 21 atoms): 3 to 95 s each on 8 vCPUs (AMD EPYC, Intel Xeon).", "CCSD(T) of a molecule or a capped cluster in a triple-zeta basis, with MP2 in a quadruple-zeta one, in the DFT code, 2 runs (20 to 21 atoms): 306 to 430 s each on 32 vCPUs (Intel Xeon).", "CCSD(T) of a molecule or a capped cluster in a triple-zeta basis, with MP2 in a quadruple-zeta one, in the DFT code (1 atoms): 5 s on 8 vCPUs (AMD EPYC)."]}